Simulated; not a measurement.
{"title": "On amorphous SiO₂ with 4.1 F per nm², Al(C₂H₅)₃ hands one C₂H₅ to one Si atom, and leaves with one of the surface's halogen atoms", "sort": "barrier of a ligand exchange", "process": "A model of a step in thermal atomic layer etching. Materials and reagents are varied systematically, so this pair needn't be a known or workable etch.", "equation": "F* + Al(C₂H₅)₃ → C₂H₅* + AlF(C₂H₅)₂", "notation": "A star marks what is bound to the surface. Each gas is the one written molecule, though some would condense or form dimers, as those of Al and Ga do strongly.", "surface": "amorphous SiO₂ with 4.1 F per nm². The reacting atom is one of the top Si atoms, chosen for its bonds to F. It starts with 3 O and 1 F as neighbours, of which 1 F is terminal. Only paths that hand the ligand to that atom were searched.", "series": [{"series": "On fluorides and fluorinated surfaces, Al(C₂H₅)₃ hands one C₂H₅ to a metal atom, and leaves with one of the surface's halogen atoms", "what_changes": "the surface", "here": "amorphous SiO₂ with 4.1 F per nm²"}, {"series": "On amorphous SiO₂ with 4.1 F per nm², AlL₃ hands one L to one Si atom, and leaves with one of the surface's halogen atoms", "what_changes": "the ligand L", "here": "C₂H₅"}], "method": {"slab": "The slab was cut from a glass that the learned potential PET-MAD-S 1.6 quenched from the melt, and that r²SCAN+rVV10 relaxed to zero stress. Its lower part is held, and the cut bonds there are capped with H or OH. That potential chose which silanols to condense, and annealed the top, and r²SCAN+rVV10 then chose among several forms. F took the place of every silanol's OH, and one Si bears two. A search with that potential then led to a lower form of its top, which DFT confirmed and relaxed. For this record DFT relaxed all but the 43 held atoms of the slab's 95 (Si₂₉H₆O₅₄F₆), in a periodic cell of 12.05 by 12.04 Å at 91° (1.45 nm²) that is 27.5 Å high.", "dft": "Plane-wave PAW DFT, with a cutoff of 570 eV (around which the plane waves fade out), the Γ point alone, Gaussian smearing of 0.02 eV and a dipole correction. Each gas is one molecule in a box, at the same cutoff. Structures were converged on r²SCAN+rVV10's own forces, to 0.03 eV/Å unless a doubt says otherwise, by our optimiser, in which a learned potential only chooses the next point. Each energy is then a single point with a search for lower electronic states, magnetic ones included. The values in HSE06-D3(BJ), rev-vdW-DF2, RPBE and ωB97M-V are such single points on r²SCAN+rVV10's structures, and not those methods' own minima or saddles. RPBE has no dispersion term, so can put a state that dispersion binds, as it does a large adsorbed molecule, far too high.", "search": "Paths were searched with the potential PET-MAD (PET-MAD-S 1.6, learned from r²SCAN without spin), with D3(BJ) added. From 3 choices of reacting atoms it relaxed 224 poses with the bonds half made, tried to climb from 34 of them to saddles, and drove the bonds from 20 other starts, and found 45 paths, repeats included. 5 of the lowest paths were then tried in DFT. The record gives one that runs downhill from the gas if there is one, and otherwise the lowest, preferring those without side reactions. Each saddle has a negative curvature in DFT, and was followed down on both sides. A lower path, or another reaction altogether, may exist. Any barrier between the gas and the path's start wasn't searched for in DFT. Where a path's products lie above its saddle, it was ranked mostly by their energy in the potential. The potential also searched for deeper bound states, from about 30 starts in which the ligand had already passed.", "clusters": "A value “on a cluster” is the slab's in ωB97M-V, plus the named method's less ωB97M-V's on C6H18AlFO3Si, which is cut from each structure around the reacting atoms, with H on its 3 cut bonds. A gas is its own cluster. Those runs are the DFT code's, all-electron and scalar-relativistic, with the functionals in x2c-TZVPPall with added diffuse functions, and with no counterpoise correction. CCSD(T) is on restricted Hartree–Fock orbitals, with a frozen core and frozen natural orbitals, in x2c-TZVPPall, and MP2 adds the step to x2c-QZVPPall with diffuse functions, without extrapolating. Whatever the cluster leaves out, such as most of a molecule's binding by dispersion, stays the hybrid's. As a test of the cut, the change from r²SCAN+rVV10 to ωB97M-V in the barrier differs by 0.01 eV between cluster and slab, or 1% of that value.", "zero_point_terms": "They are harmonic, from the vibrations of 19 atoms at and around the reacting bonds, with all the others held. None is given for a value whose free molecule isn't wholly among those atoms.", "warnings": "The optimiser's points go through the program's interface for dynamics, which can warn of a trajectory's energy whenever the search jumps to an unrelated structure. A real change of electronic state at a given structure shows against its single point, and is then listed as a doubt."}, "known_errors": ["This sort missed our check against the temperatures at which chlorosilanes begin to exchange Cl for F on fluoride powders, which tests only an order. Over 14 cases, the path's highest point over the free reagent in r²SCAN+rVV10 put 16 of 22 like pairs (73%) in the measured order, where the mark was 75% and chance gives 50%. No other reagent or sort of surface was tested. Si(CH₃)₄, which doesn't react, lay above SiCl₄ on 5 of the 5 fluorides that have both values, where the mark was 5 of 6. No single step's measured barrier was found.", "A search with twice the effort and another seed led DFT to a highest saddle or a product over 0.1 eV lower in 8 of 28 repeated cases (by up to 1.19 eV), and to another sort of outcome in 3. On bare oxides alone, it found a lower one in 4 of 7. A finer k-mesh changed 14 cases' energies by 0.003 eV on average (0.4% of their mean size), and by at most 0.01.", "Molecules and crystals passed our check of the changes between like cases, against measured or tabulated enthalpies, which include the vibrations that these energies lack. r²SCAN+rVV10's mean errors, with their shares of the enthalpies' mean size, were 0.17 eV (5%) for 19 sublimations of halides, 0.10 eV (9%) for 13 gaseous dimers and adducts, 0.31 eV (33%) for 9 gas reactions that each exchange two to four F for Cl (half of it from InF₃ alone) and 0.33 eV (35%) for 4 reactions that form gaseous acetylacetonates. In the first two groups its values mostly lie above the enthalpies. On r²SCAN+rVV10's structures the four shares were 4, 8, 50 and 52% in HSE06-D3(BJ); 11, 10, 39 and 46% in rev-vdW-DF2; 43, 42, 41 and 53% in RPBE; 4, 5, 35 and 24% in ωB97M-V.", "Energies are electronic ones, extrapolated to no smearing, with no zero-point, thermal or entropy terms and no spin–orbit coupling. They hold for this slab and coverage, and the slab's size wasn't varied for this case."], "reacting_bonds": {"site_and_mechanism": "Al goes to a terminal F of the same Si atom", "bonds_to_form": ["C97–Si75", "Al96–F90"], "bonds_to_break": ["Al96–C97"], "bonds_free_to_break_or_stay": ["F90–Si75"]}, "outcome": "One saddle was found on the path. Off this path, a larger rise is the leaving molecule's desorption (with any later settling of the surface), after the exchange, from the most strongly bound state that a separate search found.", "values": [{"quantity": "barrier", "definition": "The energy of the saddle less that of the path's start.", "eV": {"r²SCAN+rVV10": 0.88, "CCSD(T) on a cluster": 1.08, "HSE06-D3(BJ)": 0.96, "rev-vdW-DF2": 0.86, "RPBE": 0.84, "ωB97M-V": 0.95}, "agreement": "The slab's 4 methods with dispersion span 0.10 eV, or 11% of r²SCAN+rVV10's value.", "zero_point_term_to_add_eV": {"r²SCAN+rVV10": 0.01}}, {"quantity": "saddle's energy from the gas", "definition": "The energy of the saddle less that of the reactants apart. It's negative where the saddle lies below the gas's level.", "eV": {"r²SCAN+rVV10": 0.15, "CCSD(T) on a cluster": 0.33, "HSE06-D3(BJ)": 0.18, "rev-vdW-DF2": 0.28, "RPBE": 1.49, "ωB97M-V": 0.18}, "agreement": "The slab's 4 methods with dispersion agree on the sign, and span 0.13 eV, or 87% of r²SCAN+rVV10's value. RPBE, without dispersion, has the same sign as r²SCAN+rVV10."}, {"quantity": "reverse barrier", "definition": "The energy of the saddle less that of the path's end.", "eV": {"r²SCAN+rVV10": 1.34, "CCSD(T) on a cluster": 1.5, "HSE06-D3(BJ)": 1.38, "rev-vdW-DF2": 1.38, "RPBE": 1.43, "ωB97M-V": 1.42}, "agreement": "The slab's 4 methods with dispersion span 0.08 eV, or 6% of r²SCAN+rVV10's value.", "zero_point_term_to_add_eV": {"r²SCAN+rVV10": -0.03}}, {"quantity": "largest rise", "definition": "Each method's own largest rise from one state to a later one, between the reactants and the products, among the path's states that it calculated. In r²SCAN+rVV10 it's from the path's start to the saddle.", "eV": {"r²SCAN+rVV10": 0.88, "CCSD(T) on a cluster": 1.08, "HSE06-D3(BJ)": 0.96, "rev-vdW-DF2": 0.86, "RPBE": 1.49, "ωB97M-V": 0.95}, "agreement": "The slab's 4 methods with dispersion span 0.10 eV, or 11% of r²SCAN+rVV10's value.", "zero_point_term_to_add_eV": {"r²SCAN+rVV10": 0.01}}, {"quantity": "adsorption energy", "definition": "The energy of the path's start less that of the reactants apart. It's negative where the gas binds. That state is a chemically bound adduct, with Al96–F90 formed. Only places near the reacting sites were searched.", "eV": {"r²SCAN+rVV10": -0.74, "CCSD(T) on a cluster": -0.75, "HSE06-D3(BJ)": -0.77, "rev-vdW-DF2": -0.58, "RPBE": 0.65, "ωB97M-V": -0.78}, "agreement": "The slab's 4 methods with dispersion agree on the sign, and span 0.20 eV, or 27% of r²SCAN+rVV10's value. RPBE, without dispersion, has the opposite sign to r²SCAN+rVV10."}, {"quantity": "reaction energy", "definition": "The energy of the products apart less that of the reactants apart. It's negative where the step releases energy. The surface after was relaxed from this path's end, and may not be in its lowest form.", "eV": {"r²SCAN+rVV10": -0.78, "CCSD(T) on a cluster": -0.78, "HSE06-D3(BJ)": -0.82, "rev-vdW-DF2": -0.85, "RPBE": -0.75, "ωB97M-V": -0.82}, "agreement": "The slab's 4 methods with dispersion agree on the sign, and span 0.07 eV, or 9% of r²SCAN+rVV10's value. RPBE, without dispersion, has the same sign as r²SCAN+rVV10."}, {"quantity": "reaction energy before anything leaves", "definition": "The energy of the path's end less that of the reactants apart.", "eV": {"r²SCAN+rVV10": -1.19, "CCSD(T) on a cluster": -1.17, "HSE06-D3(BJ)": -1.2, "rev-vdW-DF2": -1.09, "RPBE": 0.06, "ωB97M-V": -1.24}, "agreement": "The slab's 4 methods with dispersion agree on the sign, and span 0.15 eV, or 13% of r²SCAN+rVV10's value. RPBE, without dispersion, has the opposite sign to r²SCAN+rVV10."}, {"quantity": "desorption energy of what leaves", "definition": "The energy of the products apart less that of the path's end. It includes the surface's relaxation afterwards, and no barrier to it was searched for.", "eV": {"r²SCAN+rVV10": 0.41, "CCSD(T) on a cluster": 0.39, "HSE06-D3(BJ)": 0.38, "rev-vdW-DF2": 0.24, "RPBE": -0.81, "ωB97M-V": 0.43}, "agreement": "The slab's 4 methods with dispersion agree on the sign, and span 0.19 eV, or 46% of r²SCAN+rVV10's value. RPBE, without dispersion, has the opposite sign to r²SCAN+rVV10."}, {"quantity": "energy of the deepest bound state that a separate search found", "definition": "From the reactants apart. The potential proposed it, and DFT relaxed it. The way into it wasn't calculated. In it the exchange is done, and the molecule that is to leave is still adsorbed. It has the bonds Si75–C97 1.83, O76–Al96 2.05, F90–Al96 1.70, Al96–C104 1.95 and Al96–C111 1.96 Å.", "eV": {"r²SCAN+rVV10": -1.87, "HSE06-D3(BJ)": -1.85, "rev-vdW-DF2": -1.7, "RPBE": -0.4, "ωB97M-V": -1.91}, "agreement": "The slab's 4 methods with dispersion agree on the sign, and span 0.21 eV, or 11% of r²SCAN+rVV10's value. RPBE, without dispersion, has the same sign as r²SCAN+rVV10."}, {"quantity": "rise from that state", "definition": "The energy of the leaving gas and the surface after the step, less that state's. It is the leaving molecule's desorption (with any later settling of the surface), after the exchange, from the most strongly bound state that a separate search found. It matters only if the molecule reaches that state. The other values count from the path's own states.", "eV": {"r²SCAN+rVV10": 1.09, "HSE06-D3(BJ)": 1.03, "rev-vdW-DF2": 0.85, "RPBE": -0.35, "ωB97M-V": 1.09}, "agreement": "The slab's 4 methods with dispersion span 0.24 eV, or 22% of r²SCAN+rVV10's value. RPBE, without dispersion, has the opposite sign to r²SCAN+rVV10."}], "rate_constants": {"about": "log₁₀ of rates in s⁻¹ over one saddle at one site, by harmonic transition-state theory. Each takes its method's energies, and r²SCAN+rVV10's quantum vibrations of the atoms that the zero-point terms cover, with those under 50 cm⁻¹ raised to that. The spread is that of the methods with dispersion. It isn't the whole error, since tunnelling, other paths, anharmonic motion and the other atoms' entropy are left out. None is given where a barrier is too low for the theory, or from a molecule that the method binds by under 3kT. They haven't been checked against measurements, and aren't rates of growth or etching.", "tables": [{"of": "From the path's start over the saddle. The molecule can desorb instead, so this doesn't rank gases by how readily they react.", "rates": [{"celsius": 150, "log10_per_second": {"r²SCAN+rVV10": 1.4, "CCSD(T) on a cluster": -1.0, "HSE06-D3(BJ)": 0.5, "rev-vdW-DF2": 1.6, "RPBE": null, "ωB97M-V": 0.5}, "spread_in_decades": 2.6}, {"celsius": 250, "log10_per_second": {"r²SCAN+rVV10": 3.4, "CCSD(T) on a cluster": 1.5, "HSE06-D3(BJ)": 2.7, "rev-vdW-DF2": 3.6, "RPBE": null, "ωB97M-V": 2.7}, "spread_in_decades": 2.1}, {"celsius": 350, "log10_per_second": {"r²SCAN+rVV10": 4.7, "CCSD(T) on a cluster": 3.2, "HSE06-D3(BJ)": 4.2, "rev-vdW-DF2": 4.9, "RPBE": null, "ωB97M-V": 4.2}, "spread_in_decades": 1.7}]}, {"of": "Backwards from the path's end over the saddle. The molecule can desorb instead, so this doesn't rank gases by how readily they react.", "rates": [{"celsius": 150, "log10_per_second": {"r²SCAN+rVV10": -3.5, "CCSD(T) on a cluster": -5.3, "HSE06-D3(BJ)": -4.0, "rev-vdW-DF2": -3.9, "RPBE": null, "ωB97M-V": -4.4}, "spread_in_decades": 1.8}, {"celsius": 250, "log10_per_second": {"r²SCAN+rVV10": -0.5, "CCSD(T) on a cluster": -2.0, "HSE06-D3(BJ)": -0.9, "rev-vdW-DF2": -0.8, "RPBE": null, "ωB97M-V": -1.3}, "spread_in_decades": 1.5}, {"celsius": 350, "log10_per_second": {"r²SCAN+rVV10": 1.5, "CCSD(T) on a cluster": 0.3, "HSE06-D3(BJ)": 1.2, "rev-vdW-DF2": 1.2, "RPBE": null, "ωB97M-V": 0.9}, "spread_in_decades": 1.2}]}]}, "notes": ["The bond Al96–F90 is already made at the path's start, so the reagent is chemically bound there, and any barrier to that bond's forming is unknown."], "states": {"about": "All of these are r²SCAN+rVV10's, unless a key names another method. An atom's number is its place in the cell, and a bonded neighbour is any atom within about 1.3 times the sum of the covalent radii, which at a saddle can be a mere contact. Energies count from the surface before the step, with any arriving gas far away. An imaginary wavenumber is from DFT's curvature along a direction that the optimiser's model gave, so its size is a lower limit. Stiff vibrations are the harmonic ones above 1300 cm⁻¹, of the atoms around the reacting bonds alone. A slab's gap and edges are those of the whole thin slab at its k-points, surface states and underside included, so they aren't the material's own. Where a molecule has no bound empty level, its LUMO is a state of its box. The dipole is the whole cell's, and is positive where its positive end is on top.", "in_order": [{"state": "the surface before the step", "is": "a minimum", "lengths_Å": {"F90–Si75": 1.56}, "bonded_neighbours_Å": {"Si75": "F90 1.56, O89 1.61, O80 1.61, O73 1.61", "F90": "Si75 1.56"}, "bader_charges_e": {"Si75": 3.37, "F90": -0.85}, "gap_eV": {"r²SCAN+rVV10": 6.57, "HSE06-D3(BJ)": 7.71}, "band_edges_from_the_vacuum_eV": {"r²SCAN+rVV10": {"highest_filled": -9.01, "lowest_empty": -2.44}, "HSE06-D3(BJ)": {"highest_filled": -9.99, "lowest_empty": -2.28}}, "dipole_e_Å": -1.03}, {"state": "the arriving gas", "is": "a molecule of AlC₆H₁₅", "lengths_Å": {"Al96–C97": 1.96}, "bonded_neighbours_Å": {"Al96": "C111 1.96, C97 1.96, C104 1.96", "C97": "H100 1.10, H99 1.10, C98 1.53, Al96 1.96"}, "bader_charges_e": {"Al96": 2.32, "C97": -0.7}, "homo_lumo_gap_eV": {"r²SCAN+rVV10": 5.06, "HSE06-D3(BJ)": 5.73}}, {"state": "the path's start", "is": "a minimum", "energy_eV": -0.74, "lengths_Å": {"C97–Si75": 3.99, "Al96–F90": 2.17, "Al96–C97": 1.98, "F90–Si75": 1.6}, "bonded_neighbours_Å": {"Si75": "O89 1.60, O73 1.60, O80 1.60, F90 1.60", "F90": "Si75 1.60, Al96 2.17", "Al96": "C104 1.96, C111 1.97, C97 1.98, F90 2.17", "C97": "H100 1.10, H99 1.10, C98 1.54, Al96 1.98"}, "bader_charges_e": {"Si75": 3.38, "F90": -0.9, "Al96": 2.37, "C97": -0.66, "sum over the atoms from the gas": 0.05}, "gap_eV": {"r²SCAN+rVV10": 3.36, "HSE06-D3(BJ)": 4.14}, "dipole_e_Å": -1.1}, {"state": "the saddle", "is": "a saddle", "energy_eV": 0.15, "lengths_Å": {"C97–Si75": 2.42, "Al96–F90": 1.91, "Al96–C97": 2.05, "F90–Si75": 1.7}, "angles_deg": {"Al96–C97–Si75": 77, "F90–Si75–C97": 81, "C97–Al96–F90": 87, "Si75–F90–Al96": 101}, "imaginary_wavenumber_per_cm": 118, "bonded_neighbours_Å": {"Si75": "O80 1.62, O89 1.63, O73 1.66, F90 1.70, C97 2.42", "F90": "Si75 1.70, Al96 1.91", "Al96": "F90 1.91, C104 1.95, C111 1.96, C97 2.05", "C97": "H99 1.09, H100 1.10, C98 1.54, Al96 2.05, Si75 2.42"}, "bader_charges_e": {"Si75": 3.29, "F90": -0.93, "Al96": 2.4, "C97": -0.74}, "gap_eV": {"r²SCAN+rVV10": 4.1, "HSE06-D3(BJ)": 4.9}, "dipole_e_Å": -0.72}, {"state": "the path's end", "is": "a minimum", "energy_eV": -1.19, "lengths_Å": {"C97–Si75": 1.84, "Al96–F90": 1.67, "Al96–C97": 3.76, "F90–Si75": 4.15}, "bonded_neighbours_Å": {"Si75": "O80 1.63, O89 1.63, O73 1.63, C97 1.84", "F90": "Al96 1.67", "Al96": "F90 1.67, C104 1.95, C111 1.96", "C97": "H100 1.09, H99 1.09, C98 1.53, Si75 1.84"}, "bader_charges_e": {"Si75": 3.25, "F90": -0.89, "Al96": 2.39, "C97": -0.76}, "gap_eV": {"r²SCAN+rVV10": 4.11, "HSE06-D3(BJ)": 4.9}, "dipole_e_Å": -0.79}, {"state": "the surface after the step", "is": "a minimum", "lengths_Å": {"C97–Si75": 1.83}, "bonded_neighbours_Å": {"Si75": "O89 1.63, O80 1.63, O73 1.64, C97 1.83", "C97": "H100 1.09, H99 1.09, C98 1.54, Si75 1.83"}, "bader_charges_e": {"Si75": 3.25, "C97": -0.76}, "gap_eV": {"r²SCAN+rVV10": 6.11, "HSE06-D3(BJ)": 7.01}, "band_edges_from_the_vacuum_eV": {"r²SCAN+rVV10": {"highest_filled": -8.11, "lowest_empty": -2.0}, "HSE06-D3(BJ)": {"highest_filled": -8.84, "lowest_empty": -1.83}}, "dipole_e_Å": -0.67}, {"state": "the leaving gas", "is": "a molecule of AlC₄H₁₀F", "lengths_Å": {"Al96–F90": 1.66}, "stiff_vibrations_per_cm": [1430, 1433, 2991, 2996, 3014, 3028], "bonded_neighbours_Å": {"F90": "Al96 1.66", "Al96": "F90 1.66, C104 1.95, C111 1.95"}, "bader_charges_e": {"F90": -0.89, "Al96": 2.39}, "homo_lumo_gap_eV": {"r²SCAN+rVV10": 5.49, "HSE06-D3(BJ)": 6.04}}]}, "structures": {"about": "Positions in Å of the reacting groups and the atoms that hold them, with the vacuum along +z. The minima and saddles are r²SCAN+rVV10's. The slab is periodic in its plane, so two bonded atoms may be printed a cell apart.", "the path's start": "O73 2.82 8.56 15.19; Si75 1.70 7.46 15.51; O80 0.32 8.11 15.98; O89 1.44 6.44 14.30; F90 2.21 6.58 16.75; Al96 3.16 4.64 16.90; C97 1.72 3.51 16.16; C98 2.28 2.24 15.51; H99 1.12 4.05 15.41; H100 1.01 3.24 16.95; H101 2.86 1.64 16.21; H102 2.94 2.47 14.67; H103 1.49 1.58 15.12; C104 3.42 4.70 18.85; C105 2.14 4.92 19.66; H106 4.16 5.46 19.10; H107 3.88 3.75 19.16; H108 1.39 4.15 19.46; H109 1.67 5.88 19.43; H110 2.32 4.91 20.74; C111 4.72 5.14 15.80; C112 4.64 5.27 14.27; H113 5.48 4.38 16.04; H114 5.14 6.06 16.22; H115 4.21 4.38 13.80; H116 5.62 5.44 13.81; H117 4.00 6.10 13.97", "the saddle": "O73 2.59 8.60 14.96; Si75 1.67 7.38 15.62; O80 0.28 8.10 16.04; O89 1.50 6.44 14.30; F90 2.66 7.40 17.01; Al96 2.82 5.54 17.37; C97 0.90 5.34 16.67; C98 1.07 3.89 16.16; H99 0.05 5.76 16.15; H100 0.55 5.33 17.71; H101 1.82 3.32 16.71; H102 1.37 3.88 15.11; H103 0.13 3.33 16.25; C104 2.86 5.32 19.31; C105 1.93 6.25 20.10; H106 3.90 5.47 19.63; H107 2.64 4.28 19.57; H108 0.88 6.09 19.85; H109 2.14 7.31 19.89; H110 2.02 6.11 21.18; C111 4.36 5.00 16.29; C112 4.40 5.03 14.76; H113 4.64 3.99 16.63; H114 5.17 5.63 16.67; H115 3.68 4.32 14.32; H116 5.39 4.78 14.37; H117 4.15 6.01 14.35", "the path's end": "O73 2.83 8.50 15.19; Si75 1.77 7.35 15.62; O80 0.34 8.07 15.95; O89 1.53 6.36 14.35; F90 5.26 7.15 17.86; Al96 5.99 5.76 17.30; C97 2.29 6.41 17.12; C98 3.09 5.13 16.86; H99 1.39 6.17 17.68; H100 2.87 7.09 17.75; H101 3.95 5.32 16.20; H102 2.50 4.38 16.34; H103 3.45 4.69 17.79; C104 6.31 4.43 18.69; C105 5.76 4.81 20.07; H106 7.39 4.24 18.75; H107 5.89 3.47 18.37; H108 4.67 4.96 20.05; H109 6.19 5.75 20.43; H110 5.96 4.05 20.82; C111 6.61 5.73 15.44; C112 5.57 5.43 14.35; H113 7.42 5.00 15.37; H114 7.07 6.71 15.24; H115 5.08 4.47 14.50; H116 6.01 5.39 13.35; H117 4.79 6.19 14.32", "the deeper bound state": "O73 2.70 8.55 14.93; Si75 1.76 7.37 15.56; O76 4.46 10.67 14.86; O80 0.34 8.05 15.98; O89 1.42 6.35 14.33; F90 3.95 9.56 17.09; Al96 4.38 11.18 16.84; C97 2.54 6.46 16.95; C98 3.61 5.46 16.50; H99 1.74 5.95 17.49; H100 2.96 7.20 17.64; H101 4.44 5.95 16.00; H102 3.20 4.71 15.82; H103 4.02 4.93 17.36; C104 6.21 11.54 17.40; C105 7.26 10.60 16.78; H106 6.24 11.42 18.49; H107 6.50 12.58 17.25; H108 8.27 10.81 17.13; H109 7.28 10.67 15.69; H110 7.05 9.55 17.02; C111 2.83 12.39 16.83; C112 1.54 11.70 16.36; H113 3.03 13.27 16.21; H114 2.68 12.80 17.84; H115 1.28 10.85 17.01; H116 1.64 11.29 15.35; H117 0.68 12.37 16.36"}, "notes_on_the_results": {"doubts": ["This is one patch of 1.5 nm² of one glass, whose sites differ from each other and from other patches'. It has strained small rings, and hollows about 5 Å deep. Its highest filled level lies at its back."]}, "run_times": ["search for a molecule's low forms with the learned potential OrbMol-v2, 2 runs (16 to 22 atoms): 86 to 101 s each on 8 vCPUs (AMD EPYC).", "search for the step's paths with the learned potential PET-MAD and D3(BJ) (117 atoms): 6,579 s on 16 vCPUs (AMD EPYC).", "r²SCAN+rVV10 relaxation, with the learned potential PET-MAD choosing the steps, 12 runs (95 to 117 atoms): 51 to 158 s each on 16 vCPUs (AMD EPYC, Intel Xeon).", "r²SCAN+rVV10 single point, with a search for lower electronic states, 15 runs (95 to 117 atoms): 49 to 166 s each on 16 vCPUs (AMD EPYC, Intel Xeon, Intel Xeon 6975P-C).", "r²SCAN+rVV10 relaxation of a molecule in the DFT code, with the learned potential PET-MAD choosing the steps, 3 runs (16 to 22 atoms): 32 to 105 s each on 8 vCPUs (AMD EPYC, Intel Xeon).", "r²SCAN+rVV10 single point of a molecule in the DFT code, with a search for lower electronic states, 5 runs (16 to 22 atoms): 48 to 114 s each on 8 vCPUs (AMD EPYC, Intel Xeon).", "r²SCAN+rVV10 search for saddles and their ends in the DFT code, with the learned potential PET-MAD choosing the steps (117 atoms): 1,602 s on 16 vCPUs (Intel Xeon).", "rev-vdW-DF2 single point of a molecule in the DFT code, with a search for lower electronic states, 4 runs (16 to 22 atoms): 55 to 99 s each on 8 vCPUs (AMD EPYC, Intel Xeon).", "RPBE single point of a molecule in the DFT code, with a search for lower electronic states, 4 runs (16 to 22 atoms): 22 to 29 s each on 8 vCPUs (AMD EPYC, Intel Xeon).", "HSE06-D3(BJ) single point of a molecule in the DFT code, with a search for lower electronic states (22 atoms): 39 s on 16 vCPUs (AMD EPYC).", "ωB97M-V single point of a molecule in the DFT code, with a search for lower electronic states (22 atoms): 91 s on 16 vCPUs (AMD EPYC).", "HSE06-D3(BJ) single point of a molecule in the DFT code, with a search for lower electronic states (16 atoms): 125 s on 8 vCPUs (Intel Xeon).", "ωB97M-V single point of a molecule in the DFT code, with a search for lower electronic states (16 atoms): 188 s on 8 vCPUs (Intel Xeon).", "rev-vdW-DF2 single point, with a search for lower electronic states, 4 runs (95 to 117 atoms): 32 to 101 s each on 16 vCPUs (AMD EPYC, Intel Xeon).", "RPBE single point, with a search for lower electronic states, 4 runs (95 to 117 atoms): 28 to 48 s each on 16 vCPUs (AMD EPYC, Intel Xeon).", "HSE06-D3(BJ) single point, with a search for lower electronic states, 2 runs (95 atoms): 13 s each on one H200.", "ωB97M-V single point, with a search for lower electronic states, 2 runs (95 atoms): 22 to 24 s each on one H200.", "rev-vdW-DF2 single points on 4 structures in the DFT code, with a search for lower electronic states (117 atoms): 381 s on 16 vCPUs (Intel Xeon).", "RPBE single points on 4 structures in the DFT code, with a search for lower electronic states (117 atoms): 221 s on 16 vCPUs (Intel Xeon).", "HSE06-D3(BJ) single points on 4 structures in the DFT code, with a search for lower electronic states (117 atoms): 62 s on one H100.", "ωB97M-V single points on 4 structures in the DFT code, with a search for lower electronic states (117 atoms): 102 s on one H100.", "r²SCAN+rVV10 force constants by finite differences in the DFT code, 5 runs (95 to 117 atoms): 213 to 1,742 s each on 16 vCPUs (AMD EPYC, Intel Xeon, Intel Xeon 6975P-C).", "r²SCAN+rVV10 force constants by finite differences in the DFT code, 2 runs (16 to 22 atoms): 828 to 1,228 s each on 8 vCPUs (Intel Xeon).", "search for bound states with the learned potential PET-MAD and D3(BJ) (117 atoms): 291 s on 16 vCPUs (Intel Xeon).", "HSE06-D3(BJ) single point, with a search for lower electronic states (117 atoms): 19 s on one H100.", "ωB97M-V single point, with a search for lower electronic states (117 atoms): 31 s on one H100.", "search for low forms with the learned potential PET-MAD and D3(BJ) (101 atoms): 1,511 s on 16 vCPUs (AMD EPYC).", "HSE06-D3(BJ) single point, with a search for lower electronic states (101 atoms): 268 s on 16 vCPUs (Intel Xeon).", "ωB97M-V single point, with a search for lower electronic states (101 atoms): 800 s on 16 vCPUs (Intel Xeon).", "r²SCAN+rVV10 relaxation of a molecule in the DFT code, with the learned potential OrbMol-v2 choosing the steps, 2 runs (16 to 22 atoms): 45 to 56 s each on 16 vCPUs (AMD EPYC).", "HSE06-D3(BJ) single point of a molecule in the DFT code, with a search for lower electronic states, 2 runs (16 to 22 atoms): 11 to 19 s each on one H200.", "ωB97M-V single point of a molecule in the DFT code, with a search for lower electronic states, 2 runs (16 to 22 atoms): 24 to 29 s each on one H200.", "single points of a molecule or a capped cluster in HSE06-D3(BJ), ωB97M-V, r²SCAN+rVV10, in a triple-zeta basis, in the DFT code, 7 runs (8 to 30 atoms): 6 to 51 s each on 8 vCPUs (AMD EPYC, Intel Xeon).", "CCSD(T) of a molecule or a capped cluster in a triple-zeta basis, with MP2 in a quadruple-zeta one, in the DFT code (8 atoms): 15 s on 8 vCPUs (AMD EPYC).", "CCSD(T) of a molecule or a capped cluster in a triple-zeta basis, with MP2 in a quadruple-zeta one, in the DFT code, 3 runs (14 to 22 atoms): 57 to 107 s each on 16 vCPUs (AMD EPYC, Intel Xeon).", "CCSD(T) of a molecule or a capped cluster in a triple-zeta basis, with MP2 in a quadruple-zeta one, in the DFT code, 3 runs (30 atoms): 163 to 242 s each on 32 vCPUs (AMD EPYC, Intel Xeon)."]}